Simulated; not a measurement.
{"material": "amorphous As₃₇S₃₉Se₂₄", "nominal_atomic_percent": {"As": 37.0, "S": 39.0, "Se": 24.0}, "how_its_cells_were_made": "A learned potential (a NEP) cooled 6 melts of about 99 atoms (starting temperature 1200 K) at 0.7 K/ps, under 0.3 GPa, and another, PET-MAD, annealed them. VASP, in r²SCAN+rVV10 without spin, then relaxed each glass's atoms and volume at 0 K. The melts were cooled under a load, which was chosen to bring six trial glasses near their measured densities. So fast a quench leaves more disorder than a real glass has, and the composition may really crystallise or unmix.", "cell": "Number 5 of 5. One cell's values scatter about the glass's.", "atoms_in_the_cell": {"As": 36, "S": 38, "Se": 24}, "structure": {"method": "A learned potential's quench, last relaxed in r²SCAN+rVV10 by our DFT code.", "cubic_cell_side_angstrom": 13.964, "positions_angstrom": {"As": [[9.04, 13.41, 1.33], [2.28, 6.99, 11.76], [1.73, 5.76, 4.56], [10.84, 11.89, 3.84], [12.64, 1.7, 0.08], [4.82, 1.41, 3.22], [10.93, 13.29, 12.05], [12.85, 11.61, 9.71], [8.93, 9.91, 13.67], [1.72, 2.1, 3.83], [3.76, 12.34, 9.68], [0.16, 8.31, 8.43], [0.39, 0.92, 9.15], [11.77, 2.99, 5.91], [12.06, 7.06, 11.6], [12.31, 9.4, 0.28], [9.54, 4.83, 10.75], [1.15, 3.8, 13.56], [5.65, 5.34, 5.82], [5.04, 12.06, 4.06], [7.84, 1.91, 13.36], [3.83, 1.92, 8.1], [12.44, 9.41, 5.54], [3.11, 8.05, 6.39], [1.41, 9.92, 1.72], [12.71, 5.45, 3.16], [6.92, 4.45, 3.16], [7.08, 3.61, 8.7], [4.49, 5.04, 0.44], [3.97, 12.56, 12.96], [10.05, 13.29, 7.49], [6.08, 10.72, 0.81], [11.55, 5.61, 8.25], [6.51, 12.64, 7.15], [4.08, 4.95, 9.72], [1.88, 13.11, 2.14]], "S": [[10.3, 8.64, 0.99], [5.48, 2.29, 9.66], [10.55, 4.85, 6.33], [12.19, 11.69, 5.59], [11.2, 1.58, 12.24], [8.13, 10.55, 7.3], [11.32, 0.2, 8.94], [4.57, 3.36, 12.84], [0.5, 1.53, 6.94], [8.85, 10.51, 5.17], [8.92, 1.72, 1.41], [0.83, 11.84, 0.57], [3.08, 2.2, 1.99], [9.06, 8.96, 11.6], [2.35, 12.19, 11.43], [4.11, 10.39, 13.75], [5.16, 13.29, 2.19], [13.84, 3.5, 6.84], [5.32, 9.43, 8.48], [3.76, 10.04, 9.62], [6.15, 5.66, 9.03], [4.86, 9.49, 6.43], [7.06, 8.77, 0.21], [3.33, 0.81, 4.85], [3.05, 7.0, 9.63], [13.12, 12.61, 11.71], [2.48, 1.54, 9.89], [0.94, 5.25, 2.51], [13.2, 7.41, 13.53], [9.61, 6.45, 9.13], [4.74, 4.49, 3.88], [11.04, 9.2, 11.26], [12.08, 9.02, 7.74], [12.88, 3.96, 0.12], [12.12, 3.3, 3.69], [13.26, 9.24, 2.34], [9.6, 11.13, 8.49], [10.33, 5.97, 12.53]], "Se": [[10.51, 0.15, 3.84], [6.64, 3.19, 6.35], [2.85, 7.84, 4.01], [0.2, 9.62, 10.44], [7.38, 6.43, 4.46], [10.03, 8.71, 5.1], [4.55, 6.65, 12.61], [0.1, 0.5, 3.08], [11.22, 12.74, 0.45], [6.85, 5.18, 0.84], [5.62, 12.67, 11.19], [7.07, 13.25, 4.95], [11.47, 3.74, 9.76], [7.86, 0.04, 8.44], [0.77, 12.59, 8.47], [13.44, 6.35, 5.32], [0.84, 1.51, 12.9], [1.37, 9.67, 6.83], [1.95, 11.21, 3.67], [5.46, 1.67, 13.93], [5.78, 10.0, 3.08], [3.17, 4.2, 7.59], [7.97, 13.51, 13.05], [1.18, 4.85, 11.38]]}}, "density": {"method": "The volume that VASP's r²SCAN+rVV10 gave after the learned potential's quench.", "known_error": "It was about 4% under the measured density in 32 chalcogenide glasses and films.", "g_per_cm3": 3.54}, "thermal_conductivity": {"method": "Calculated by the harmonic theory of Allen and Feldman, in r²SCAN+rVV10 without spin, by our plane-wave PAW DFT code. That relaxed the cell's atoms again at its volume, to 0.003 eV/Å, and found its force constants by perturbation theory, at 300 eV and Γ. They were interpolated to 4×4×4 wavevectors, with the long-ranged forces of the Born charges. A mode's diffusivity sums its couplings to the others by the heat flux, and we gave that sum's delta function a Gaussian's standard deviation of 0.5 meV, which is four spacings of the lower half of the modes. The modes have Bose–Einstein statistics, and the structure is frozen at every temperature. Anharmonicity, the long free paths of sound waves, any electrons' heat and a film's interfaces are left out.", "known_error": "It usually reads low, and it failed its check on changes. For about 35 chalcogenide glasses and films at room temperature, it gave a median of about 0.75 of the measured value, and 0.6 to 1.15 for eight in ten. Most bulk selenides read about 0.7, as did Ge₂Sb₂Te₅, the best-measured film, while one laboratory's films and two Te-rich glasses mostly read high. It followed the changes among bulk Ge–Ga–Se glasses, but among like tellurides it did worse than assuming none. Other temperatures are unchecked, and many such glasses soften or crystallise below 600 K.", "at_300_k_w_per_m_k": 0.142, "along_x_y_and_z_at_300_k_w_per_m_k": [0.152, 0.128, 0.144], "by_temperature_w_per_m_k": {"100 K": 0.124, "150 K": 0.133, "200 K": 0.138, "250 K": 0.14, "300 K": 0.142, "400 K": 0.143, "500 K": 0.144, "600 K": 0.144}}, "dielectric_response": {"method": "Perturbation theory in r²SCAN+rVV10 by our DFT code, on one shifted k-point, with the ions' part from the harmonic modes at Γ. One soft mode can dominate that part in a cell.", "known_error": "These weren't checked against measurements, and defect levels in a quenched cell's gap can inflate them. In 99 chalcogenide cells the electronic constant was a median 6% above that of a method in VASP, and the static one 9%.", "electronic_dielectric_constant": 6.7, "static_dielectric_constant": 10.0, "mean_born_charges_e": {"As": 1.92, "S": -1.09, "Se": -1.16}}, "notes_on_the_results": {"remarks": ["One melt gave no relaxation. The relaxation stalled."]}, "run_times": ["r²SCAN+rVV10 relaxation, perturbation theory with a field and Allen–Feldman sums in our DFT code (98 atoms): 739 s on 16 vCPUs (AMD EPYC)."]}